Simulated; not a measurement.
{"formula": "ScTaIr2Sb2", "space_group": "Pmn2_1", "property": "Seebeck coefficient against doping and temperature", "of": {"carriers": "holes"}, "method": {"name": "Boltzmann equation at a constant relaxation time, on HSE06's bands with spin–orbit coupling, as our own script fitted them to its levels and r²SCAN's", "program": "The DFT code and BoltzTraP2 26.3.1", "known_error": "In our tests on 16 doped crystals with gaps under 1 eV in r²SCAN, it missed 66 measured coefficients by 20 μV/K in the median, and nine in ten by under 70. Our checks add no k-points between the lines that a note describes, so a value can occasionally be off by several times what they show, above all where many bands cross near an edge, as in a supercell."}, "notes": ["In an intermetallic compound of a transition metal, HSE06 can make the gap far too wide.", "Each mass is that of one parabolic band with as many holes and the same conductivity or Seebeck coefficient.", "While one sign of carrier conducts, the coefficient depends on how the relaxation time changes with energy, and not on its length. The second set of values has scattering in proportion to the density of states, which in doped crystals missed measurements by more, nearly always falling short, and sometimes had the wrong sign.", "The highest power factor is sought among the dopings of 10¹⁷ to 10²¹ per cm³ that give the coefficient the carriers' own sign, and leave the Fermi level within 0.5 eV of the gap.", "Doping only moves the Fermi level in the static crystal's bands, which is crude at 10²¹ per cm³. Phonon drag and polarons are left out, and whether the crystal can be so doped or so heated isn't calculated.", "The remaining notes are on the crystal's structure and ground state.", "With spin–orbit coupling a gap in r²SCAN is usually too narrow, so it needn't be nearer the real one than the gap without."], "caution": "Some of these results are doubtful; see the notes after them.", "values": {"net_doping_per_cm3": [1e+18, 1e+19, 1e+20, 1e+21], "seebeck_coefficient_microvolt_per_K": {"300 K": [480, 286, 114, 28], "600 K": [565, 368, 178, 58], "900 K": [606, 419, 227, 89]}, "seebeck_coefficient_with_scattering_by_density_of_states_microvolt_per_K": {"300 K": [411, 222, 82, -7], "600 K": [513, 317, 136, -1], "900 K": [548, 365, 174, 16]}, "seebeck_coefficient_by_axis_microvolt_per_K": {"a": {"300 K": [484, 290, 115, 18], "600 K": [565, 367, 176, 46], "900 K": [607, 414, 221, 78]}, "b": {"300 K": [402, 207, null, 102], "600 K": [546, 353, null, 155], "900 K": [618, 520, 354, 191]}, "c": {"300 K": [478, 284, 113, 35], "600 K": [567, 369, 181, 66], "900 K": [604, 424, 232, 90]}}, "conductivity_over_relaxation_time_1e18_per_ohm_m_s": {"300 K": [0.048, 0.47, 4.2, 22], "600 K": [0.04, 0.4, 3.7, 22], "900 K": [0.034, 0.34, 3.2, 21]}, "conductivity_over_relaxation_time_by_axis_1e18_per_ohm_m_s": {"a": {"300 K": [0.098, 0.97, 8.9, 42], "600 K": [0.083, 0.83, 7.7, 41], "900 K": [0.07, 0.69, 6.5, 40]}, "b": {"300 K": [0.004, 0.036, null, 3.1], "600 K": [0.002, 0.019, null, 3.5], "900 K": [0.0022, 0.02, 0.2, 3.8]}, "c": {"300 K": [0.042, 0.41, 3.7, 22], "600 K": [0.035, 0.35, 3.2, 22], "900 K": [0.031, 0.3, 2.8, 20]}}, "undoped_seebeck_coefficient_microvolt_per_K": {"600 K": 2, "900 K": -17}, "undoped_seebeck_coefficient_with_scattering_by_density_of_states_microvolt_per_K": {"600 K": -271, "900 K": -159}, "undoped_seebeck_coefficient_by_axis_microvolt_per_K": {"a": {"600 K": 422, "900 K": 278}, "b": {"600 K": -950, "900 K": -653}, "c": {"600 K": -276, "900 K": -218}}, "undoped_conductivity_over_relaxation_time_1e18_per_ohm_m_s": {"600 K": 8.1e-05, "900 K": 0.0054}, "undoped_conductivity_over_relaxation_time_by_axis_1e18_per_ohm_m_s": {"a": {"600 K": 0.00012, "900 K": 0.0081}, "b": {"600 K": 2.7e-05, "900 K": 0.0017}, "c": {"600 K": 9.4e-05, "900 K": 0.0063}}, "undoped_carriers_of_each_sign_per_cm3": {"600 K": 1000000000000000.0, "900 K": 7.7e+16}, "fermi_level_below_the_valence_band_top_eV": {"300 K": [-0.08, -0.01, 0.07, 0.33], "600 K": [-0.22, -0.09, 0.04, 0.32], "900 K": [-0.38, -0.2, 0.0, 0.29]}, "conductivity_mass_in_electron_masses": {"300 K": [0.59, 0.59, 0.66, 1.3], "600 K": [0.7, 0.71, 0.76, 1.3], "900 K": [0.83, 0.84, 0.89, 1.3]}, "seebeck_mass_in_electron_masses": {"300 K": [0.9, 0.91, 0.91, 0.92], "600 K": [0.87, 0.87, 0.85, 0.98], "900 K": [0.87, 0.87, 0.87, 1.0]}, "highest_power_factor_over_relaxation_time_1e10_W_per_m_K2_s": {"300 K": 5.9, "600 K": 12, "900 K": 18}, "doping_at_that_power_factor_per_cm3": {"300 K": 6e+19, "600 K": 1e+20, "900 K": 2e+20}, "seebeck_coefficient_at_that_power_factor_microvolt_per_K": {"300 K": 154, "600 K": 169, "900 K": 161}, "gap_of_these_bands_eV": 1.12}, "structure": {"cell": {"a": 4.419, "b": 8.841, "c": 6.244}, "sites": [["Sc", "2a", 0, 0.1243, 0], ["Ta", "2a", 0, 0.623, 0.013], ["Ir", "2a", 0, 0.3865, 0.2726], ["Ir", "2a", 0, 0.8612, 0.2415], ["Sb", "2a", 0, 0.12, 0.4972], ["Sb", "2a", 0, 0.6315, 0.5181]], "relaxed_in": "r²SCAN", "starting_structure": "a calculated one from the Open Quantum Materials Database"}, "ground_state": {"method": "r²SCAN", "program": "dft", "energy_above_hull_meV_per_atom": 0, "magnetic_order": "none"}, "notes_on_the_results": {"notes": ["The bands are r²SCAN's, corrected by a fit to HSE06's own levels at 39 k-points. Near the edges the fit misses a point that is left out of it by about 3 meV, on average.", "The bands have a gap of 1.12 eV, against a gap of 0.73 eV in r²SCAN with spin–orbit coupling.", "Within 0.3 eV of their top, the valence bands have maxima at Γ (one valley).", "The sums count the calculated bands' states within 1.2 eV of the band edges, with BoltzTraP2's limit on the Fermi function's argument (fd._FD_XMAX) set to 60. For the second set, our script finds the mean squared velocity at each energy in bins of 0.005 meV, on up to eight randomly shifted k-meshes.", "BoltzTraP2 interpolated the bands from 521 k-points that symmetry leaves distinct, and misses further points near the edges by about 2 meV. The crystal's lattice planes lie up to 8.8 Å apart, so each k-point near a band edge was put on a line of 12 across the zone, at right angles to those planes. As a check, the sums were repeated with lines of half as many, and with a Fourier series that is smoother from one line to the next, each time with other random shifts. That changes the given tables of Seebeck coefficients and conductivities by 4% or less, with a coefficient's size taken as at least 86 μV/K and at most 500. The values along an axis are null wherever it conducts under 2% as well as the best, since the fit's errors of a few meV can exceed the bands' own dispersion along it.", "The undoped crystal's own electrons and holes change the coefficient by 10 μV/K or more up to 10¹⁸ per cm³ at 900 K, and the second set's often at heavier doping and lower temperature too. Those values hang on the gap, and on giving electrons and holes the same relaxation time.", "The undoped values hang on the gap, and the coefficient above all on the assumption that electrons and holes have the same relaxation time. At 600 K the two sets disagree even in its sign, so the bands alone don't settle it. At 600 and 900 K they hold only for a perfect crystal, since a real one's defects can outnumber so few carriers. At 300 K so few carriers cross the gap that they aren't given.", "The values without an axis are for grains of all orientations side by side. It can conduct under 5% as well along b as it does at best, so the coefficient there is of little use, and a few carriers of the other sign can set it.", "The remaining notes are on the crystal's structure and ground state.", "Without spin–orbit coupling, a narrow gap in r²SCAN of a compound of Sb, Te, Hg or Tl can be too wide as well as too narrow."]}, "run_times": {"this_property": ["r²SCAN+SOC single point with band energies, 8 runs (12 atoms, 80 k-points): from 21 s (bands at 9 k-points) to 2.0 min (bands at 59 k-points) on 16 vCPUs, summing to 7.1 min.", "Gaussian-process model of a hybrid's correction to the bands, 3 runs: 2 to 3 s each on 4 vCPUs (AMD EPYC), summing to 7 s.", "HSE06+SOC single point with band energies, 3 runs (12 atoms, 16 k-points, light settings): from 4.5 min to 5.1 min (both of those: bands at 9 k-points) on 16 vCPUs (Intel Xeon), summing to 14 min.", "r²SCAN+SOC single point with band energies, 4 runs (12 atoms, 80 k-points): from 2.0 min to 3.8 min (both of those: bands at 70 k-points) on 16 vCPUs (Intel Xeon), summing to 12 min.", "BoltzTraP2, band interpolation and Boltzmann transport, 3 runs (12 atoms, 22 bands): from 42 s (521 irreducible k-points) to 57 s (392 irreducible k-points) on 4 vCPUs (AMD EPYC), summing to 2.5 min.", "BoltzTraP2, band interpolation and search for valleys (12 atoms, 22 bands, 245 irreducible k-points): 11 s on 4 vCPUs (AMD EPYC).", "Together these used 8.9 vCPU-hours."]}}